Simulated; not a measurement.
{"formula": "Pb5Bi17O23(PO4)5", "space_group": "Cm", "property": "spin–orbit splittings at the band edges", "method": {"name": "r²SCAN with spin–orbit coupling", "program": "dft", "known_error": "In our tests on 11 semiconductors with no atom heavier than tellurium, r²SCAN's split-off energies were typically 5% under the measured ones (in Carrier and Wei, arXiv:cond-mat/0403409), while its gaps are usually too narrow, and its spin splittings have had only one test against measurement (Sakano et al., arXiv:1205.3005)."}, "notes": ["The bands, and so the gap, were made self-consistent with spin–orbit coupling, with no atom moved.", "Coordinates of k are in the reciprocal axes of the conventional cell.", "The remaining notes are on the crystal's structure and ground state.", "With spin–orbit coupling a gap in r²SCAN is usually too narrow, so it needn't be nearer the real one than the gap without."], "caution": "The crystal's structure or ground state is in some doubt; see the notes after the results.", "structure": {"cell": {"a": 15.909, "b": 16.577, "c": 11.402, "beta": 133.15}, "sites": [["Pb", "2a", 0, 0, 0], ["Pb", "2a", 0.0103, 0, 0.6777], ["Pb", "2a", 0.3492, 0, 0.3387], ["Pb", "4b", 0.3495, 0.3315, 0.6906], ["Bi", "2a", 0.0179, 0, 0.3493], ["Bi", "2a", 0.3429, 0, 0.0021], ["Bi", "2a", 0.3667, 0, 0.682], ["Bi", "2a", 0.6887, 0, 0.6781], ["Bi", "2a", 0.705, 0, 0.3804], ["Bi", "4b", 0.0327, 0.3299, 0.6779], ["Bi", "4b", 0.0402, 0.3222, 0.0323], ["Bi", "4b", 0.1798, 0.1449, 0.0158], ["Bi", "4b", 0.1935, 0.1547, 0.3667], ["Bi", "4b", 0.3605, 0.3243, 0.3601], ["Bi", "4b", 0.3657, 0.3303, 0.0312], ["P", "2a", 0.6957, 0, 0.0472], ["P", "4b", 0.0054, 0.3422, 0.3241], ["P", "4b", 0.1927, 0.1534, 0.7077], ["O", "2a", 0.1925, 0, 0.4543], ["O", "2a", 0.2338, 0, 0.0428], ["O", "2a", 0.5934, 0, 0.8627], ["O", "2a", 0.7937, 0, 0.6286], ["O", "2a", 0.811, 0, 0.0895], ["O", "4b", 0.012, 0.0936, 0.2102], ["O", "4b", 0.0175, 0.0934, 0.841], ["O", "4b", 0.0281, 0.2687, 0.2669], ["O", "4b", 0.0629, 0.2788, 0.8821], ["O", "4b", 0.0787, 0.131, 0.5387], ["O", "4b", 0.114, 0.3939, 0.4447], ["O", "4b", 0.1893, 0.2392, 0.7568], ["O", "4b", 0.1912, 0.4242, 0.1233], ["O", "4b", 0.1961, 0.0899, 0.208], ["O", "4b", 0.1963, 0.2594, 0.2253], ["O", "4b", 0.2057, 0.0948, 0.829], ["O", "4b", 0.2965, 0.1412, 0.7255], ["O", "4b", 0.3077, 0.411, 0.8448], ["O", "4b", 0.3339, 0.4113, 0.4705], ["O", "4b", 0.3783, 0.0898, 0.5592], ["O", "4b", 0.4078, 0.2588, 0.5558], ["O", "4b", 0.4108, 0.1061, 0.1718], ["O", "4b", 0.4614, 0.2929, 0.9797], ["O", "4b", 0.4543, 0.1827, 0.3951]], "relaxed_in": "r²SCAN", "starting_structure": "a calculated one from the Materials Project"}, "values": {"r²SCAN_gap_without_the_coupling_eV": 3.02, "r²SCAN_gap_with_the_coupling_eV": 2.71, "valence_top_at": "near k = (0.67, 0, −0.58)", "conduction_bottom_at": "near k = (0, 0, 0.02)", "valence_spin_splitting_meV": 13, "conduction_spin_splitting_meV": 6, "conduction_spin_splitting_coefficient_α_eV_Å": 0.21}, "ground_state": {"method": "r²SCAN", "program": "dft", "energy_above_hull_meV_per_atom": 11, "magnetic_order": "none"}, "notes_on_the_results": {"notes": ["Without the coupling, neither edge is a threefold level that lies clear of the other bands, so no split-off energy is given.", "Spins at the valence edge: the band's two branches lie 13 meV apart, with their spins along [0 1 0]. The edge is a valley away from the k-points at which time reversal makes them meet, so it has no linear coefficient. Of such points the band comes nearest to the edge at the zone-boundary point k = (0.5, 0.5, −0.5), 20 meV lower, near which its branches part by 2αk, with α of 0.08 eV Å roughly along [3 −1 3], 0.07 roughly along [1 1 3], and next to nothing at right angles to both.", "Spins at the conduction edge: the band's two branches lie 6.4 meV apart. The edge lies 0.016 Å⁻¹ from Γ, where time reversal makes them meet, and 1.8 meV lower than the band there. Near Γ they part by 2αk, with a linear coefficient α of 0.21 eV Å roughly along [1 0 3], 0.11 along [0 1 0], and next to nothing at right angles to both. The spins mix Rashba's pattern with Dresselhaus's. Their component along any one axis makes up at most 80% of their squared length, with each direction of k weighted by its splitting squared. Rashba's pattern makes up 84% of the spins' squared length, with the same weights.", "The remaining notes are on the crystal's structure and ground state.", "The crystal's relaxation moved far from the starting structure.", "The ground state's band edges weren't searched for again with spin–orbit coupling, so its gap with that may be too wide.", "Without spin–orbit coupling, a wide gap in r²SCAN of an oxide of Bi is typically within about 10% of the measured edge of absorption."]}, "run_times": {"this_property": ["r²SCAN+SOC single point with band energies (70 atoms, 2×2×2 k-mesh, with a search for the band edges over many further k-points): 8.6 min on 16 vCPUs (AMD EPYC)."]}}